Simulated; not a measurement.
{"formula": "CaNpZrO6", "space_group": "P-31c", "property": "orbital make-up of the electronic states", "method": {"name": "r²SCAN+U (U = 1 eV on Np), with Löwdin's projections of the states", "program": "dft", "known_error": "We haven't tested it with a U on an f shell, and without a U another choice of orbitals often changes a share by 10 to 60% of itself, and typically moves a centre by 0.1 eV, or by 0.3 for an early metal's d and 0.7 for a metal's p."}, "notes": ["The DFT code projects the states on free atoms' orbitals, made orthogonal by Löwdin's method, and our own script averages over energy, so counts and shares are approximate.", "A shell's centre is the mean energy of the middle 80% of its filled states, over all its element's atoms, and its marks are the means around their 10% and 90% points. Its count includes its share of the bonds, so a formally empty shell has one too.", "What a shell has below the lowest energy that is counted, as in the 2s bands of N, O and F, is left out, so its count can be short.", "Energies are from the valence-band top, and states are counted down to −12 eV. A shell may have gaps between its marks, so its centre is a mean and needn't be a level. Weight in a distant band can pull a mark far out, and the centre too.", "The U lowers the filled states of the shell that it acts on and raises the empty ones, so these figures depend on its size.", "In reality the 5f states of Np are much changed by spin–orbit coupling and by correlation, which are left out, so their figures are only a rough guide.", "The shares of the highest filled and the lowest empty state are means over any states that are degenerate with them. Those within 0.3 eV can differ, since a flatter band nearby can outweigh that state.", "The rest of the states lies in shells that aren't named, such as most elements' outer s, or in no orbital, as between the atoms. Most metals' empty p shells aren't projected on, so their neighbours' counts and shares take in part of that weight.", "The empty d shell of Ca is projected on for the shares, and not for the counts.", "The d shells of Ca and Np are wide enough to take in part of the neighbours' states, so their weight in the filled states can be too high.", "The remaining notes are on the crystal's structure and ground state.", "The ground state's moments on neptunium are the spins alone, without the orbital moments that spin–orbit coupling brings. The real moments on neptunium, and their order, may be quite different, or they may vanish.", "With spin–orbit coupling a gap in r²SCAN+U is usually too narrow, so it needn't be nearer the real one than the gap without.", "r²SCAN+U can choose the wrong magnetic order, or give one to a crystal that really has none."], "caution": "The crystal's structure or ground state is in some doubt; see the notes after the results.", "values": {"filled_shells": {"Np 6d": {"electrons_per_atom": 1.6, "centre_eV": -3.34, "lower_mark_eV": -4.0, "upper_mark_eV": -2.0}, "Np 5f": {"electrons_per_atom": 3.5, "centre_eV": -1.43, "lower_mark_eV": -2.9, "upper_mark_eV": -0.1}, "Zr 4d": {"electrons_per_atom": 1.7, "centre_eV": -2.94, "lower_mark_eV": -3.9, "upper_mark_eV": -1.2}, "O 2p": {"electrons_per_atom": 4.7, "centre_eV": -2.14, "lower_mark_eV": -3.7, "upper_mark_eV": -0.7}}, "shares_within_0.3_eV_of_the_valence_band_top_percent": {"Np 5f": 74, "O 2p": 24, "the rest": 1}, "shares_within_0.3_eV_of_the_conduction_band_bottom_percent": {"Np 5f": 83, "O 2p": 11, "Zr 4d": 4, "Ca 3d": 1, "the rest": 2}, "shares_of_the_highest_filled_state_percent": {"O 2p": 56, "Np 5f": 42, "the rest": 2}, "shares_of_the_lowest_empty_state_percent": {"Np 5f": 78, "O 2p": 10, "Zr 4d": 8, "Ca 3d": 1, "Np 6d": 1, "the rest": 2}, "other_spins_edge_below_the_valence_band_top_eV": 0.28, "other_spins_edge_above_the_conduction_band_bottom_eV": 0.11, "top_and_bottom_have_opposite_spins": false}, "structure": {"cell": {"a": 5.597, "c": 9.615}, "sites": [["Ca", "2b", 0, 0, 0], ["Np", "2c", "1/3", "2/3", 0.25], ["Zr", "2d", "2/3", "1/3", 0.25], ["O", "12i", 0.0053, 0.3639, 0.1392]], "relaxed_in": "r²SCAN+U (U = 1 eV on Np)", "starting_structure": "a calculated one from the Alexandria database"}, "ground_state": {"method": "r²SCAN+U", "program": "dft", "energy_above_hull_meV_per_atom": 88, "magnetic_order": "ferromagnetic", "kind_of_order_is_decided_in_this_method": false}, "notes_on_the_results": {"notes": ["The remaining notes are on the crystal's structure and ground state.", "The magnetic order is undecided, since the lowest states are too close to rank with confidence.", "The gap depends on the order: in r²SCAN+U and on the same k-points, another state, with opposed spins and no net moment, has a gap that is 0.11 eV wider.", "The electrons with a U may settle in several states, and this is the lowest that a search found in this cell."]}, "run_times": {"this_property": ["r²SCAN+U single point with density of states, 2 runs (18 atoms, 75 k-points, 864-point k-mesh for the density of states, spin-polarised): 44 s to 2.3 min each on 16 vCPUs (Intel Xeon).", "Of these, the runs added for the analysis of the shells (methods run: r²SCAN+U) used 12 vCPU-minutes.", "Of these, the runs added for the analysis of the band edges (methods run: r²SCAN+U) used 37 vCPU-minutes.", "A calculation may also rest on runs that weren't added for it."]}}